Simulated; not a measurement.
{"formula": "MgNi6Ga5", "space_group": "Cmmm", "property": "vacancy", "of": {"defect": "Ga vacancy", "site": ["Ga", "4j", 0, 0.3356, 0.5], "ends_as": "Ni on Ga's site beside a vacancy of Ni", "charge": 0}, "method": {"name": "r²SCAN supercell, relaxed in a fixed cell", "program": "dft", "known_error": "In 25 pure metals the vacancy's energy was 0.3 eV from the measured one on average and up to 1.1 eV off; no alloy or metallic compound was checked, and of magnetic compounds only two oxides, whose O vacancies were 0.3 and 0.9 eV too high."}, "notes": ["It is in a supercell of 72 atoms that repeats every 10.4 Å.", "In the compound the chemical potential of Ga is at most its element's, and wherever it is lower, the vacancy costs less by as much.", "An element's sites are numbered in the order in which the structure lists them."], "structure": {"cell": {"a": 4.099, "b": 12.348, "c": 5.761}, "sites": [["Mg", "2a", 0, 0, 0], ["Ni", "4l", 0, 0.5, 0.2659], ["Ni", "8n", 0, 0.1748, 0.253], ["Ga", "2d", 0, 0, 0.5], ["Ga", "4i", 0, 0.3393, 0], ["Ga", "4j", 0, 0.3356, 0.5]], "relaxed_in": "r²SCAN", "starting_structure": "a calculated one from the Alexandria database"}, "values": {"formation_energy_with_its_atom_put_in_its_element_eV": 0.91, "the_same_with_no_atom_moved_eV": 1.86, "element_as": "α-Ga (space group Cmce)", "change_of_net_moment_muB": 0.0}, "ground_state": {"method": "r²SCAN", "program": "dft", "energy_above_hull_meV_per_atom": 26, "magnetic_order": "none"}, "notes_on_the_results": {"notes": ["Of the sites that DFT relaxed, the cheapest is Ga3.", "Relaxing moves the nearest atoms: 8 Ni by between 2.26 Å inwards and 0.13 Å outwards; 4 Ga by 0.15 Å inwards on average. One Ni atom moves into the empty site and leaves its own, so the defect is an antisite beside a vacancy of Ni. The distances that shorten by 0.4 Å or more, to under 3.6 Å, are 2 Ni–Ni from 2.98 to 2.52 Å, 3 Ni–Ni from 4.05 to 2.56 Å, 1 Ni–Ni from 4.88 to 2.57 Å, 1 Ga–Ni from 4.67 to 2.88 Å and 2 Ga–Ni from 4.82 to 3.01 Å.", "A learned potential (PET-OMat) gave DFT its first guesses. It also pushed the atoms around this vacancy to look for other minima, and the lowest that it reached in that way led DFT to the form that counts. Such a search can miss a still lower one. Also relaxed: Ga1 from a pushed guess, 0.11 eV higher (its largest move is Ni's 2.40 Å and its shortest new contact is Ni–Ni at 2.52 Å); Ga2 from a pushed guess, 0.42 eV higher (its largest move is Ni's 2.35 Å and its shortest new contact is Ni–Ni at 2.57 Å); Ga3 from its first guess, 0.81 eV higher (its largest move is Ga's 0.08 Å); Ga1 from the undistorted crystal, 1.09 eV higher; Ga2 from the undistorted crystal, 1.23 eV higher. Part of that comparison is only on the relaxation's coarser k-points."]}, "run_times": {"this_property": ["The learned potential PET-OMat, relaxations of a supercell with a vacancy (71 atoms, 3 defect positions): 41 s on 16 vCPUs (Intel Xeon).", "r²SCAN relaxation in a fixed cell, 7 runs (3×3×3 k-mesh): from 42 s (71 atoms, 5 steps) to 2.0 min (71 atoms, 4 steps) on 16 vCPUs, summing to 9.8 min.", "r²SCAN single point, 18 runs: from 19 s (12 atoms, 1,152 k-points) to 5.3 min (71 atoms, 192 k-points) on 16 vCPUs, summing to 38 min.", "r²SCAN single point (12 atoms, 162 k-points): 9 s on 4 vCPUs (AMD EPYC).", "Together these used 13 vCPU-hours.", "Its runs, timed or not, include those on the perfect crystal, but not any shared ones behind its element's energy."]}}